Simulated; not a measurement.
{"formula": "NiTeS2", "space_group": "R-3m", "property": "optical response and colour of a metal", "method": {"name": "r²SCAN", "program": "dft", "known_error": "In our tests on 21 metals, its reflectance near 633 nm missed the measured one by 4 percentage points in the median, but by 19 to 28 in copper, TiN and AuAl₂, and in an earlier test by 38 in VN."}, "notes": ["The spectrum is that of independent particles, without local fields or spin–orbit coupling. The free electrons' damping isn't calculated, but taken as 0.1 eV. The transitions between bands are smeared by 0.1 eV, and their lifetimes, which would smooth peaks and dips, are left out.", "A reflectance is a flat surface's at normal incidence, and the colour is that of its mirror reflection in daylight. They and ε are means over polarisations. The film is free-standing and has that mean ε, and the sunlight is AM1.5G. The sphere is far smaller than the wavelength, and a value for a range is a mean over photon energy.", "These are the figures of the magnetic order that is given, and can change much with that order. The plasma energy and colour can be far off if the moments are false. Its magnetic order, with its orbitals, has less symmetry than the structure, and so adds to any difference between polarisations. Domains, or warmth, would average that part out.", "The lowest plasmon is taken as the first energy at which ε₁ rises through zero with an ε₂ under 2, or under 5 if that zero is sharp. The strongest peak of energy loss can lie far higher. Over 8 eV ε₁ often grazes zero, so the plasmon can be many eV wide, and another zero could have counted. Its energy hasn't been tested against measurement.", "The remaining notes are on the crystal's structure and ground state.", "Without a U, r²SCAN can turn an insulating sulfide or selenide with moments into a metal, as r²SCAN did GaV₄S₈ in our tests, though most such metals had no gap in HSE06 either.", "r²SCAN can give a metal moments that are too large, or that the real one lacks, and can choose the wrong order."], "values": {"unscreened_plasma_energy_of_free_electrons_eV": 3.71, "polarisation_of_plasmon_and_onset": "across c", "lowest_plasmon_eV": 20.61, "interband_onset_eV": null, "reflectance_percent": {"450 nm": 52, "550 nm": 53, "633 nm": 55, "650 nm": 56}, "permittivity_at_633_nm": {"ε1": -4.1, "ε2": 14}, "interband_ε2": {"0.5 eV": 70, "0.75 eV": 48, "1 eV": 39, "1.25 eV": 30, "1.5 eV": 19, "2 eV": 13, "3 eV": 10, "5 eV": 4.9}, "plasmonic_quality_−ε1/ε2_at_633_nm": 0.3, "colour_CIELAB": {"L*": 78, "a*": 0, "b*": 2, "C*": 2}, "sunlight_absorbed_by_an_opaque_piece_percent": 39, "daylight_through_a_10_nm_film_percent": 33, "width_of_hyperbolic_range_eV": null, "absorption_of_a_small_sphere_in_water_um2_per_um3": {"400 to 700 nm": 24, "700 to 1350 nm": 5.9}, "mean_interband_ε2_from_800_to_2500_nm": 39}, "structure": {"cell": {"a": 3.481, "c": 22.796}, "sites": [["Ni", "3a", 0, 0, 0], ["Te", "3b", 0, 0, 0.5], ["S", "6c", 0, 0, 0.3855]], "relaxed_in": "r²SCAN", "starting_structure": "a calculated one from the Alexandria database"}, "ground_state": {"method": "r²SCAN", "program": "dft", "energy_above_hull_meV_per_atom": 120, "magnetic_order": "antiferromagnetic"}, "notes_on_the_results": {"notes": ["The free electrons' plasma energy is 3.71 eV (3.9 across c and 3.3 along c). The plasmon is given for light polarised across c, where the crystal conducts best. That polarisation's ε₁ first rises through zero at 4.35 eV, but with an ε₂ of 2.8 that is too damped to count as a plasmon. With such a loss a zero counts only if its width is under a fifth of its energy, and this one's width is 1.49 eV. The lowest zero that is sharp, or has little loss, is the plasmon at 20.61 eV.", "Up to 8 eV, the mean ε₂ of the transitions between bands has a local peak of 5.2 at 6.2 eV. For light polarised across c, the ε₂ of the transitions between bands is already over 1 at 0.3 eV, the lowest energy that is looked at, so no onset is given. A clear window, in which it stays under 1 just above the plasmon, is looked for only where the plasmon lies under 5 eV.", "At 633 nm, by axis, ε is −5.7 + 13i across c and −0.96 + 16i along c. Depending on the polarisation, the reflectance runs from 50 to 60%, a contrast of 10 points.", "Between 0.5 and 5 eV, a small sphere of it in water absorbs with its most prominent peak at 4.16 eV, where its cross-section for each volume is 66 μm² per μm³ and ε is −0.95 + 3.4i for the polarisation that absorbs most. The sphere's plasmon needs ε₁ near −3.5 and a small ε₂.", "From 4.27 eV to 8 eV, the highest that is looked at, ε₁ is negative for one polarisation and positive for another, and that is the widest of several such stretches. But to count as hyperbolic it has to be larger in size than ε₂ in both, and no such range is 0.05 eV wide. Within that stretch it comes nearest at 5.36 eV, where ε is 2.0 + 2.5i across c and −4.4 + 6.0i along c.", "The order of its spins splits polarisations that the structure makes alike, so its contrast between polarisations and any hyperbolic range may owe something to that order, and aren't given as values."]}, "run_times": {"this_property": ["r²SCAN single point with independent-particle optics (8 atoms, 1,600 k-points, 105 bands, k·p interpolation between the k-points, spin-polarised): 2.4 min on 16 vCPUs (AMD EPYC)."]}}